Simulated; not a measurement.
{"formula": "FeC4O4·2H2O", "space_group": "R-3", "property": "relaxed structure and formation energy", "method": {"name": "r²SCAN+U+rVV10 (U = 2.5 eV on Fe)", "program": "dft", "known_error": "On molecular and organic crystals with hydrogen in our tests, none with a Hubbard U, it put 14 formation energies 0.1 eV per atom below their measured enthalpies, and made volumes 5% too small, on average. Its competing phases and elements may have used one too. Put on one zero, their energies agreed within 0.13 meV per atom in nine of ten, but about one magnetic run in fifty ended in another state."}, "notes": ["The hull is built from a list of measured and predicted phases of these elements, in the same method. Most of those were relaxed by a learned potential and then loosely by DFT, which in a few left the potential's cell as it was.", "The energies of the metals with a U, and of O₂, F₂ and Cl₂, each have a shift that is fitted to measured formation enthalpies.", "The formation energy leaves out zero-point energy, which matters with so much hydrogen.", "A label such as H1 counts that element's sites, in the structure's order.", "The formation energy is relative to Fe's fitted energy, H₂ molecules, graphite and O₂'s fitted energy.", "Our list of phases has no other structure of this formula, so none was compared.", "In our tests on oxides, the gap in r²SCAN with a U missed measured ones by 0.5 eV on average, and was about as often too wide as too narrow.", "r²SCAN+U+rVV10 can choose the wrong magnetic order, or give one to a crystal that really has none."], "caution": "Some of these results are doubtful; see the notes after them.", "structure": {"cell": {"a": 11.507, "c": 14.278}, "sites": [["Fe", "9d", 0.5, 0, 0.5], ["H", "18f", 0.0239, 0.2267, 0.039], ["H", "18f", 0.0626, 0.1718, 0.1297], ["C", "18f", 0.0296, 0.4324, 0.9791], ["C", "18f", 0.0571, 0.5647, 0.9468], ["O", "18f", 0.0125, 0.8336, 0.9067], ["O", "18f", 0.0168, 0.6184, 0.3785], ["O", "18f", 0.0251, 0.8187, 0.2156]], "relaxed_in": "r²SCAN+U+rVV10 (U = 2.5 eV on Fe)", "before_relaxation": {"source": "a measured one from the Crystallography Open Database", "space_group": "R-3", "cell": {"a": 11.44, "c": 14.504}, "sites": [["Fe", "9d", 0.5, 0, 0.5], ["H", "18f", 0.0113, 0.2267, 0.0417], ["H", "18f", 0.0573, 0.1667, 0.1307], ["C", "18f", 0.0268, 0.4317, 0.9762], ["C", "18f", 0.057, 0.5658, 0.9476], ["O", "18f", 0.0115, 0.8349, 0.9074], ["O", "18f", 0.0127, 0.6223, 0.3842], ["O", "18f", 0.0217, 0.8158, 0.2181]]}}, "values": {"formation_energy_eV_per_atom": -0.898, "energy_above_hull_meV_per_atom": 213, "band_gap_eV": 2.37, "gap_is_direct": true, "least_direct_gap_eV": 2.37, "density_g_per_cm3": 1.86, "volume_Å3_per_atom": 12.13, "magnetic_order": "ferrimagnetic", "kind_of_order_is_decided_in_this_method": false, "net_moment_μB_per_formula_unit": 1.33, "dimensions_of_bonding": 3, "is_polar": false, "nearest_neighbours_Å": {"H–O": 0.98, "C–O": 1.25, "Fe–O": 2.06}, "neighbours": {"Fe": "6 O (2 at 2.06, 2 at 2.13 and 2 at 2.15 Å) [FeO₆ octahedron, angles 84 to 96°]", "H1 and H2": "1 O at 0.98 Å, facing 1 O at 1.73 to 1.74 Å (O–H···O 163 to 166°)", "C1 and C2": "1 O at 1.25 Å and 2 C at 1.47 Å", "O1": "2 H at 0.98 Å (109° apart) and 1 Fe at 2.06 Å", "O2 and O3": "1 C at 1.25 Å and 1 Fe at 2.13 to 2.15 Å (C–O–Fe 133 to 135°)"}, "lowest_mixture_of_other_formulas": [{"formula": "H2O", "space_group": "R-3", "share_of_atoms": 0.4, "formation_energy_eV_per_atom": -1.085, "structure_is_from": "the Materials Project"}, {"formula": "FeCO3", "space_group": "C2/c", "share_of_atoms": 0.333, "formation_energy_eV_per_atom": -1.604, "structure_is_from": "the Materials Project"}, {"formula": "C", "share_of_atoms": 0.167}, {"formula": "CO2", "space_group": "Pa-3", "share_of_atoms": 0.1, "formation_energy_eV_per_atom": -1.419, "structure_is_from": "the Materials Project"}], "energy_above_that_mixture_meV_per_atom": 213}, "measured": ["Measured at 298 K: a = 11.440 Å and c = 14.504 Å (Lee et al., Acta Crystallographica B, 1996; COD 2101644). The relaxed volume is 0.4% smaller. In the measured cell, the relaxed fractional coordinates put every atom within 0.15 Å of its measured place.", "Measured: volume 12.18 Å³/atom (298 K, diffraction)."], "notes_on_the_results": {"notes": ["DFT reaches this structure both by itself and after a learned potential has taken the relaxation's first steps. No distortion of lower symmetry was looked for, except any that an order of spins or orbitals brings, so the crystal may be unstable against one.", "The lowest orders that were compared lie within 1 meV per magnetic atom of each other, so in this method the crystal would order only below about 10 K, if at all, unless other pairs of spins couple more strongly.", "The relaxed crystal is itself among the listed phases, and the Materials Project or the COD lists a sample in its space group.", "The magnetic order is undecided, since the lowest states are too close to rank with confidence.", "The gap depends on the order: in r²SCAN+U+rVV10 and on the same k-points, another state, with opposed spins and no net moment, has a gap that is 0.18 eV wider.", "Occupations of the d shells' natural orbitals, out of 1 for each spin, with U = 2.5 eV on Fe: Fe, majority 1.00 × 2, 0.99 × 3 and minority 0.97, 0.11, 0.08, 0.03, 0.01.", "The electrons with a U may settle in several states, and this is the lowest that a search found in this cell.", "The band gap is direct, at the zone-boundary point k = (0, 0, 1.5). Both edges of the gap belong to the minority spin. Here k is in the reciprocal axes of the conventional cell."]}, "run_times": {"relaxation_and_ground_state": ["The learned potential PET-OMat, first guess at the structure, which DFT may not use (45 atoms): 12 s on 4 vCPUs (Intel Xeon).", "r²SCAN+U+rVV10 single point, 17 runs: from 8 s (45 atoms, 3×3×3 k-mesh, light settings) to 1.9 min (90 atoms, 50 k-points, spin-polarised) on 16 vCPUs, summing to 9.3 min.", "r²SCAN+U+rVV10 search for the lowest filling of the orbitals, 2 runs (45 atoms, 4 k-points, spin-polarised, light settings): 3.4 to 9.5 min each on 4 vCPUs (AMD EPYC).", "r²SCAN+U+rVV10 search for the lowest filling of the orbitals (45 atoms, 4 k-points, spin-polarised, light settings): 43 s on 16 vCPUs (AMD EPYC).", "r²SCAN+U+rVV10 relaxation, 2 runs (45 atoms, 3×3×3 k-mesh, spin-polarised): 29 s (6 steps) and 47 s (9 steps) on 16 vCPUs (AMD EPYC).", "r²SCAN+U+rVV10 single point with band energies, 2 runs (45 atoms, 100 k-points, spin-polarised): 77 s (bands at 48 k-points) and 93 s (bands at 96 k-points) on 16 vCPUs (AMD EPYC).", "Together these used 4.6 vCPU-hours."]}}